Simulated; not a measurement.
{"formula": "PdGe", "space_group": "Pnma", "property": "dilute substitutional solute", "of": {"solute": "P"}, "method": {"name": "r²SCAN supercell, relaxed in a fixed cell and corrected for its strain", "program": "dft", "known_error": "In pure non-magnetic metals, plain r²SCAN missed 22 measured heats of solution by 0.13 eV on average and up to 0.5, 32 changes of volume by 0.6 Å³ and up to 3.8, with transition metals' the worst, and 18 bindings with a vacancy by 0.07 eV and up to 0.2, and all three heats at saturation were 0.3 to 0.7 eV too high; no compound was checked."}, "notes": ["One atom of P took the place of one of Ge or Pd in a supercell of 64 atoms that repeats every 11.1 Å, and the atoms were relaxed in the fixed cell. Each of two unlike sites was calculated."], "structure": {"cell": {"a": 5.764, "b": 3.572, "c": 6.27}, "sites": [["Pd", "4c", 0.0032, 0.25, 0.191], ["Ge", "4c", 0.1853, 0.25, 0.5786]], "relaxed_in": "r²SCAN", "starting_structure": "a measured one from the Crystallography Open Database"}, "values": {"replaces": "Ge", "heat_of_solution_from_its_element_eV": 0.17, "chemical_potential_of_the_replaced_atom_for_that_heat_from_its_element_eV": -0.11, "heat_of_solution_at_saturation_eV": 0.55, "change_of_volume_Å3_per_solute_atom": -1.8}, "ground_state": {"method": "r²SCAN", "program": "dft", "energy_above_hull_meV_per_atom": 0, "magnetic_order": "none"}, "notes_on_the_results": {"notes": ["Its heat of solution on Ge is 0.17 eV, counted from black P (space group Cmce; measured enthalpies usually start from red P or else from white P, which lies higher). That is for the growth of the host that favours the solute most, with a chemical potential, counted from the element at 0 K, of −0.11 eV for Ge, in equilibrium with solid Pd₂Ge from the Materials Project. The heat would be 1.61 eV on Pd, in the growth that favours each. So those differences needn't be site preferences. The P prefers the site of Ge to that of Pd by 1.55 eV where the host is grown poorest in Ge, and the site of Ge to that of Pd by 1.33 eV where it is poorest in Pd. At saturation the heat on Ge is 0.55 eV, with chemical potentials, counted from the elements at 0 K, of −0.38 eV for P and −0.11 eV for Ge, in equilibrium with solid Pd₂Ge from the Materials Project and solid PdP₂ from the Materials Project. The higher the heat at saturation, the less dissolves.", "With the P on Ge, relaxing moves the nearest atoms: 6 Pd by 0.06 Å inwards on average; 2 Ge by 0.02 Å outwards. The P ends 0.05 Å off the site, and as nearest neighbours has 6 Pd at 2.40 to 2.58 Å and 2 Ge at 2.99 Å. By the cell's stress and the host's bulk modulus, each atom of P would shrink the crystal by 1.8 Å³, or 11% of a mean atom's volume. This state has no moments, and no run started with one on the solute.", "On Pd the P would change the volume by +7.6 Å³, ends 0.56 Å off the site, and has 4 Ge at 2.36 to 2.57 Å and 1 Pd at 2.56 Å.", "No site between the atoms was calculated. Each cell was relaxed again after the P had been pushed 0.3 Å off its place, so that no symmetry could hold it. That gained no more than 0.02 eV. A lower form may still have been missed. Zero-point motion and the entropy of vibrations are left out."]}, "run_times": {"this_property": ["Choice of a supercell: 2 s on 16 vCPUs (Intel Xeon).", "r²SCAN single point (8 atoms, 1,152 k-points): 13 s on 16 vCPUs (AMD EPYC).", "r²SCAN single point, 6 runs: from 9 s (8 atoms, 1,152 k-points) to 3.9 min (64 atoms, 144 k-points) on 16 vCPUs (AMD EPYC), summing to 11 min.", "r²SCAN relaxation in a fixed cell, 6 runs (64 atoms, 16 k-points): from 54 s (4 steps) to 99 s (6 steps) on 16 vCPUs (AMD EPYC), summing to 7.2 min.", "Together these used 5.0 vCPU-hours.", "Its runs, timed or not, include those on the perfect crystal, but not any shared ones behind its elements' energies and its competing phases."]}}